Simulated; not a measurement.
{"formula": "AgBiSeS", "space_group": "P6_3mc", "property": "Seebeck coefficient against doping and temperature", "of": {"carriers": "holes"}, "method": {"name": "Boltzmann equation at a constant relaxation time, on r²SCAN's bands with spin–orbit coupling and without rVV10", "program": "The DFT code and BoltzTraP2 26.3.1", "known_error": "In our tests on 18 doped crystals with gaps under 1 eV in r²SCAN, it missed 76 measured coefficients by 24 μV/K in the median, and nine in ten by under 100. Our checks add no k-points between the lines that a note describes, so a value can occasionally be off by several times what they show, above all where many bands cross near an edge, as in a supercell."}, "notes": ["The undoped values hang on the gap, and the coefficient above all on the assumption that electrons and holes have the same relaxation time. At 300 K they hold only for a perfect crystal, since a real one's defects can outnumber so few carriers.", "Each mass is that of one parabolic band with as many holes and the same conductivity or Seebeck coefficient. Those are of the holes alone, and count the undoped crystal's own among them.", "The values without an axis are for grains of all orientations side by side.", "While one sign of carrier conducts, the coefficient depends on how the relaxation time changes with energy, and not on its length. The second set of values has scattering in proportion to the density of states, which in doped crystals missed measurements by more, nearly always falling short, and sometimes had the wrong sign.", "Doping only moves the Fermi level in the static crystal's bands, which is crude at 10²¹ per cm³. Phonon drag and polarons are left out, and whether the crystal can be so doped or so heated isn't calculated.", "The remaining notes are on the crystal's structure and ground state.", "r²SCAN+rVV10 puts Cu's and Ag's filled d levels too high, so such a compound's gap is typically 0.6 to 1.1 eV too narrow, and can close.", "With spin–orbit coupling a gap in r²SCAN+rVV10 is usually too narrow, so it needn't be nearer the real one than the gap without."], "caution": "Some of these results are doubtful; see the notes after them.", "values": {"net_doping_per_cm3": [1e+18, 1e+19, 1e+20, 1e+21], "seebeck_coefficient_microvolt_per_K": {"300 K": [695, 497, 305, 138], "600 K": [235, 575, 388, 196], "900 K": [-186, 116, 410, 225]}, "seebeck_coefficient_with_scattering_by_density_of_states_microvolt_per_K": {"300 K": [607, 410, 224, 108], "600 K": [-518, 207, 346, 178], "900 K": [-306, -348, 107, 207]}, "seebeck_coefficient_by_axis_microvolt_per_K": {"a": {"300 K": [703, 505, 312, 142], "600 K": [151, 577, 393, 200], "900 K": [-221, 57, 410, 228]}, "c": {"300 K": [675, 477, 286, 125], "600 K": [678, 569, 373, 182], "900 K": [313, 496, 408, 214]}}, "conductivity_over_relaxation_time_1e18_per_ohm_m_s": {"300 K": [0.021, 0.21, 2.0, 19], "600 K": [0.034, 0.19, 1.9, 18], "900 K": [0.49, 0.39, 1.8, 17]}, "conductivity_over_relaxation_time_by_axis_1e18_per_ohm_m_s": {"a": {"300 K": [0.022, 0.22, 2.2, 21], "600 K": [0.043, 0.21, 2.1, 21], "900 K": [0.68, 0.51, 2.1, 20]}, "c": {"300 K": [0.017, 0.17, 1.7, 14], "600 K": [0.016, 0.14, 1.3, 13], "900 K": [0.095, 0.16, 1.2, 11]}}, "undoped_seebeck_coefficient_microvolt_per_K": {"300 K": -717, "600 K": -338, "900 K": -210}, "undoped_seebeck_coefficient_with_scattering_by_density_of_states_microvolt_per_K": {"300 K": -966, "600 K": -460, "900 K": -299}, "undoped_seebeck_coefficient_by_axis_microvolt_per_K": {"a": {"300 K": -790, "600 K": -378, "900 K": -240}, "c": {"300 K": 358, "600 K": 341, "900 K": 271}}, "undoped_conductivity_over_relaxation_time_1e18_per_ohm_m_s": {"300 K": 5.5e-05, "600 K": 0.046, "900 K": 0.52}, "undoped_conductivity_over_relaxation_time_by_axis_1e18_per_ohm_m_s": {"a": {"300 K": 7.8e-05, "600 K": 0.066, "900 K": 0.73}, "c": {"300 K": 1.1e-05, "600 K": 0.0078, "900 K": 0.092}}, "undoped_carriers_of_each_sign_per_cm3": {"300 K": 350000000000000.0, "600 K": 3.6e+17, "900 K": 4.9e+18}, "fermi_level_below_the_valence_band_top_eV": {"300 K": [-0.14, -0.08, -0.01, 0.07], "600 K": [-0.33, -0.22, -0.1, 0.04], "900 K": [-0.43, -0.36, -0.2, 0.0]}, "conductivity_mass_in_electron_masses": {"300 K": [1.4, 1.4, 1.4, 1.5], "600 K": [1.5, 1.5, 1.5, 1.5], "900 K": [1.6, 1.6, 1.6, 1.6]}, "seebeck_mass_in_electron_masses": {"300 K": [4.8, 4.8, 4.9, 5.4], "600 K": [4.8, 4.8, 4.8, 4.6], "900 K": [4.2, 4.2, 4.1, 4.0]}, "highest_power_factor_over_relaxation_time_1e10_W_per_m_K2_s": {"300 K": 35, "600 K": 70, "900 K": 88}, "doping_at_that_power_factor_per_cm3": {"300 K": 1e+21, "600 K": 1e+21, "900 K": 1e+21}, "seebeck_coefficient_at_that_power_factor_microvolt_per_K": {"300 K": 138, "600 K": 196, "900 K": 225}, "gap_of_these_bands_eV": 0.59}, "structure": {"cell": {"a": 4.143, "c": 13.876}, "sites": [["Ag", "2a", 0, 0, 0], ["Bi", "2b", "1/3", "2/3", 0.2227], ["Se", "2b", "1/3", "2/3", 0.5909], ["S", "2a", 0, 0, 0.3233]], "relaxed_in": "r²SCAN+rVV10", "starting_structure": "a calculated one from the Alexandria database"}, "ground_state": {"method": "r²SCAN+rVV10", "program": "dft", "energy_above_hull_meV_per_atom": 24, "magnetic_order": "none"}, "notes_on_the_results": {"notes": ["The undoped crystal's own electrons and holes change the coefficient by 10 μV/K or more up to 10¹⁹ per cm³ at 600 K and up to 10²⁰ at 900 K, and the second set's often at heavier doping and lower temperature too. Those values, of which some even have their sign reversed, hang on the gap, and on giving electrons and holes the same relaxation time. r²SCAN usually makes a gap too narrow. HSE06 gives these bands a gap of 0.85 eV.", "The bands have a gap of 0.59 eV, against a gap of 1.05 eV without spin–orbit coupling.", "The sums count the calculated bands' states within 1.2 eV of the band edges, with BoltzTraP2's limit on the Fermi function's argument (fd._FD_XMAX) set to 60. For the second set, our script finds the mean squared velocity at each energy in bins of 0.005 meV, on up to eight randomly shifted k-meshes.", "BoltzTraP2 interpolated the bands from 271 k-points that symmetry leaves distinct, and misses further points near the edges by about 3 meV. The crystal's lattice planes lie up to 13.9 Å apart, so each k-point near a band edge was put on a line of 12 across the zone, at right angles to those planes. As a check, the sums were repeated with lines of half as many, and with a Fourier series that is smoother from one line to the next, each time with other random shifts. That changes the given tables of Seebeck coefficients and conductivities by 3% or less, with a coefficient's size taken as at least 86 μV/K and at most 500.", "The highest power factor is sought among the dopings of 10¹⁷ to 10²¹ per cm³ that give the coefficient the carriers' own sign, and leave the Fermi level within 0.5 eV of the gap. At 300, 600 and 900 K it is still rising at one of those limits."]}, "run_times": {"this_property": ["r²SCAN single point, 2 runs (8 atoms): 13 s (72 k-points) and 13 s (243 k-points) on 4 vCPUs (AMD EPYC).", "r²SCAN single point with band energies, 4 runs (8 atoms, 72 k-points): from 10 s (bands at 8 k-points) to 19 s (bands at 47 k-points) on 4 vCPUs (AMD EPYC), summing to 54 s.", "r²SCAN+SOC single point with band energies, 3 runs (8 atoms, 72 k-points): from 10 s (bands at 24 k-points) to 48 s (bands at 106 k-points) on 16 vCPUs, summing to 77 s.", "r²SCAN+SOC single point with band energies (8 atoms, 72 k-points, bands at 9 k-points): 14 s on 4 vCPUs (AMD EPYC).", "r²SCAN+SOC single point with band energies (8 atoms, 72 k-points, bands at 139 k-points): 4.8 min on 4 vCPUs (Intel Xeon).", "BoltzTraP2, band interpolation and Boltzmann transport, 3 runs (8 atoms, 16 bands): from 31 s to 43 s (both of those: 271 irreducible k-points) on 4 vCPUs (AMD EPYC), summing to 1.9 min.", "Together these used 54 vCPU-minutes."]}}